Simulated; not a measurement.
{"formula": "Ag2Ni2SbO6", "space_group": "C2/m", "property": "magnetic ground state among collinear orders", "method": {"name": "r²SCAN+U (U = 2.4 eV on Ni)", "program": "our DFT code", "known_error": "On oxides and halides with a U in our tests, it told rightly whether a magnet has a net moment or is an antiferromagnet in 158 of 184, missed measured ordered moments by 0.3 μB on average, and gave an order to 10 of 11 that really have none. Its competing phases and elements may have used any of our builds. Put on one zero, their energies agreed within 0.13 meV per atom in nine of ten, but about one magnetic run in fifty ended in another state."}, "notes": ["The moments are spins alone, and a site's is that within a sphere whose radius is about 0.4 of its atom's shortest bond.", "A label such as O2 counts that element's sites, in the structure's order.", "The values with spin–orbit coupling rest on a further run, with no atom moved and the spins started along c. All the others leave it out."], "caution": "Some of these results are doubtful; see the notes after them.", "values": {"magnetic_order": "antiferromagnetic", "kind_of_order_is_decided_in_this_method": true, "net_moment_μB_per_formula_unit": 0.0, "site_moments_μB": {"Ni": [1.53, -1.53], "O2": [0.06, -0.06]}, "with_spin_orbit": {"sizes_of_spin_moments_μB": {"Ni": 1.53}}, "without_it_on_the_same_k_points": {"sizes_of_spin_moments_μB": {"Ni": 1.53}}, "list_of_orders": [{"order": "the ground state's order (spins opposed in none of the Ni–Ni pairs at 2.95 Å, all at 3.05 Å, half at 6.47 Å and none at 7.11 Å)", "energy_meV_per_magnetic_atom": -8.6}, {"order": "spins opposed in none of the Ni–Ni pairs at 2.95 Å, all at 3.05 Å, half at 6.47 Å and all at 7.11 Å", "energy_meV_per_magnetic_atom": -7.3}, {"order": "parallel spins", "energy_meV_per_magnetic_atom": 0}, {"order": "spins opposed in none of the Ni–Ni pairs at 2.95 Å, none at 3.05 Å, all at 6.47 Å and all at 7.11 Å", "energy_meV_per_magnetic_atom": 4.2}, {"order": "spins opposed in all of the Ni–Ni pairs at 2.95 Å, all at 3.05 Å, half at 6.47 Å and all at 7.11 Å", "energy_meV_per_magnetic_atom": 29}]}, "structure": {"cell": {"a": 5.249, "b": 9.02, "c": 6.476, "beta": 106.15}, "sites": [["Ag", "4g", 0, 0.1641, 0], ["Ni", "4h", 0, 0.3365, 0.5], ["Sb", "2c", 0, 0, 0.5], ["O", "4i", 0.379, 0, 0.6597], ["O", "8j", 0.0992, 0.1668, 0.3316]], "relaxed_in": "r²SCAN+U (U = 2.4 eV on Ni)", "starting_structure": "a calculated one from the Alexandria database"}, "ground_state": {"method": "r²SCAN+U", "program": "our DFT code", "energy_above_hull_meV_per_atom": 57}, "repeats": [{"of": "relaxation and ground state", "report": ["VASP relaxed Ag₂Ni₂SbO₆ again in r²SCAN+U, from our DFT code's structure and magnetic order, with VASP's own PAW files. Our DFT code's values are in brackets.", "It has space group C2/m, with a = 5.253 Å (5.249 Å), b = 9.017 Å (9.020 Å), c = 6.474 Å (6.476 Å), β = 105.93° (106.15°), and no atom shifted by more than 0.007 Å within the cell.", "Formation energy: −1.033 eV per atom (−1.039).", "Volume: 13.40 Å³ per atom (13.39).", "Gap: 0.00 eV (0.00).", "Largest site moment: 1.54 μB (1.53).", "VASP's U acts within its atomic spheres, on other orbitals than our DFT code's, so the codes differ more than they would without a U. VASP's fitted energies for Ni and O were matched to our DFT code's results, so the formation energies agree partly by construction.", "The repeat ended in the magnetic order that it was started in.", "VASP can't search for the lowest filling of the d orbitals, so it was started from the one that our DFT code found, and kept that. Started from free atoms instead, it finds the same filling."], "run_times": {"this_calculation": ["The learned potential PET-OMat, finite-difference Hessian to precondition DFT's relaxation (22 atoms): 22 s on 4 vCPUs (AMD EPYC).", "VASP, r²SCAN+U relaxation (22 atoms, 350 k-points, spin-polarised, 2 steps): 97 min on 32 vCPUs (AMD EPYC).", "VASP, r²SCAN+U single point (22 atoms, 350 k-points, spin-polarised): 45 min on 32 vCPUs (AMD EPYC).", "VASP, r²SCAN+U single point with band energies (22 atoms, 350 k-points, bands at 207 k-points, spin-polarised): 91 min on 32 vCPUs (Intel Xeon).", "Together these used 124 vCPU-hours."]}}], "notes_on_the_results": {"notes": ["By their coarse meshes of k-points, the list's energies can be several meV off.", "Spins are parallel out to 2.95 Å, and opposed in all of the Ni–Ni pairs at 3.05 Å. The spins form alternating (100) layers, 2.5 Å apart.", "This is the lowest state found from 19 collinear starts. The list's distances and energies, per Ni, are from rougher runs with fewer k-points, on the structure relaxed from parallel spins. With the two compared states relaxed and with the full k-points, this state lies 10.3 meV per Ni below parallel spins. The list leaves out further states, from +7.7 up.", "The electrons with a U may settle in several states, and this is the lowest that a search found in this cell.", "The crystal comes out as a metal with its U, which suits insulators: a U favours moments, and an order of charges or orbitals that would open a gap can be missed."]}}